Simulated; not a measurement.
{"formula": "DyVO4", "space_group": "I4_1/amd", "property": "dielectric response", "method": {"name": "r²SCAN perturbation theory, at 0 K", "program": "our DFT code", "known_error": "In our tests against measurements, in r²SCAN, electronic permittivities under 5, in transition metals' compounds, were typically 10% off (4 crystals), and static ones under 20 were 4% off (85, mostly measured at room temperature); in oxides with 4f in the core, three electronic ones were within 7% and four static ones under 30 were 1 to 22% off."}, "notes": ["The indices and the reflectance, at normal incidence, hold well below the gap and above the vibrations, and the polarisability is by Clausius and Mossotti's relation. A single permittivity is a mean over directions, and the single index and the reflectance follow from the mean electronic permittivity. The principal indices are listed lowest first, and the birefringence is their spread.", "Tensors have x along a and y in the plane of a and b, and a Born tensor is that of the atom at its site's listed position, with a row for each direction of the field.", "The listed frequencies are harmonic, at Γ and transverse, with each degenerate set given once. Stability away from Γ wasn't calculated.", "The remaining notes are on the crystal's structure and ground state.", "Dy is calculated as trivalent, with its 4f electrons held in the core, so their moment and levels are left out. Its PAW file is pslibrary's, regenerated with an added f projector that was set by agreement with VASP.", "The gap in r²SCAN is usually too narrow, but the 4f levels that are left out, above all Pr's and Tb's, can really lie inside a wide gap, and make the real one narrower still."], "caution": "The crystal's structure or ground state is in some doubt; see the notes after the results.", "structure": {"origin_choice": 2, "cell": {"a": 7.122, "c": 6.269}, "sites": [["Dy", "4a", 0, 0.75, 0.125], ["V", "4b", 0, 0.25, 0.375], ["O", "16h", 0, 0.066, 0.2008]], "relaxed_in": "r²SCAN", "starting_structure": "a measured one from the Crystallography Open Database"}, "values": {"static_permittivity": 11.0, "electronic_permittivity": 3.99, "ionic_permittivity": 6.98, "refractive_index": 2.0, "principal_refractive_indices": [1.932, 1.932, 2.124], "birefringence": 0.191, "reflectance_below_the_gap": 0.111, "electronic_polarisability_Å3_per_formula_unit": 9.48, "static_permittivity_tensor": [[9.18, 0, 0], [0, 9.18, 0], [0, 0, 14.5]], "electronic_permittivity_tensor": [[3.73, 0, 0], [0, 3.73, 0], [0, 0, 4.51]], "born_charges_e": [{"site": "Dy", "mean": 4.4, "tensor": [[4.18, 0, 0], [0, 4.18, 0], [0, 0, 4.85]]}, {"site": "V", "mean": 3.82, "tensor": [[3.37, 0, 0], [0, 3.37, 0], [0, 0, 4.73]]}, {"site": "O", "mean": -2.06, "tensor": [[-0.8, 0, 0], [0, -2.97, -1.17], [0, -1.15, -2.39]]}], "infrared_active_frequencies_cm-1": [179, 209, 258, 312, 454, 796, 825], "permittivity_that_each_adds": [2.2, 2.77, 0.49, 0.0, 0.05, 0.94, 0.52], "other_optical_frequencies_cm-1": [92, 115, 124, 159, 180, 249, 262, 266, 350, 386, 393, 460, 491, 836, 849, 901, 918], "highest_polar_longitudinal_frequency_cm-1": 970}, "measured": ["Measured: highest zone-centre phonon 889 cm⁻¹ (Raman)."], "ground_state": {"method": "r²SCAN", "program": "our DFT code", "energy_above_hull_meV_per_atom": 0, "magnetic_order_without_4f_moments": "none"}, "notes_on_the_results": {"notes": ["Of the 6.98 that the ions add to the mean permittivity, 2.77 comes from the vibration at 209 cm⁻¹ (kinetic energy 49% O, 39% Dy and 12% V), 2.20 from that at 179 cm⁻¹ (36% O, 34% Dy and 30% V) and 0.94 from that at 796 cm⁻¹ (68% O and 32% V). The polar vibrations' mean frequency, weighted by what each adds and taken over inverse squares, is 221 cm⁻¹.", "The lowest optical vibration's kinetic energy is 100% O, and the highest one's 100% O.", "The structure's symmetry forbids piezoelectricity.", "The remaining notes are on the crystal's structure and ground state.", "Learned potentials relaxed some other structures of this formula and put them higher, and DFT didn't calculate them, so one may still be lower."]}, "run_times": {"this_property": ["Our DFT code, r²SCAN DFPT Γ-point phonons, permittivity and Born charges with their ground state (12 atoms, 4×4×4 k-mesh): 1.9 min on 16 vCPUs (AMD EPYC)."]}}